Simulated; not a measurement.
{"formula": "Sr3Cr2O6", "space_group": "I4/mmm", "property": "lattice thermal conductivity", "of": {"temperature_K": 300}, "method": {"name": "the phonons' Boltzmann equation with three-phonon, four-phonon and isotope scattering but none by electrons or spins, and wave-like tunnelling between branches, on forces from r²SCAN+U", "program": "The DFT code, phono3py 4.13 and FourPhonon 1.3, with our own scripts for the force constants", "known_error": "In our test of r²SCAN near 300 K on 44 crystals that are bonded in three dimensions, it lay typically 13% above single crystals' measured values and 50% above polycrystals', and one in ten was off by a factor of 2. None of those was a metal or a magnet, or held hydrogen."}, "notes": ["The crystal is taken as perfectly ordered, and any mixing of its elements on one kind of site, as in a solid solution, would usually lower the conductivity, and greatly if their masses differ widely.", "The conductivity is a mean over directions, for the perfect lattice as it is at 0 K, whether or not that survives to this temperature.", "The force constants were fitted to the forces in 42 randomly displaced supercells, without the long-range forces of Born charges, which need a gap.", "The forces are those of the antiferromagnetic state that was calculated, at 0 K. Heat that the spins carry is left out, and so is their scattering of phonons. That scattering would lower the lattice's part, above all where the spins are disordered.", "The strongest bonds set the cubic forces' share, which says little of a loosely held atom.", "The carriers' medians are weighted by the heat that each mode carries, and that of the free path needn't be the product of the other two. These medians follow whichever modes still carry the heat, so more scattering can raise them.", "Branches are counted from the lowest at each wavevector.", "The phonons' mesh has 726 wavevectors, and a listed mode's share of the heat is that of all its equivalent wavevectors together. The modes nearest Γ also stand for the longer waves that the mesh misses, so their shares, and those of the lowest frequencies, depend on the mesh.", "Tunnelling between branches is in the conductivity, and is left out of the shares of the heat and of the medians.", "An element's sites are numbered in the order in which the structure lists them.", "The heat capacity and the diffusivity too are the vibrations' alone.", "The supercells' electrons are smeared by 0.2 eV, which weakens any anomaly that comes from the Fermi surface.", "Wavevectors q are in the reciprocal axes of the conventional cell.", "The remaining notes are on the crystal's structure and ground state.", "r²SCAN+U can choose the wrong magnetic order, or give one to a crystal that really has none."], "caution": "Some of these results are doubtful; see the notes after them.", "structure": {"cell": {"a": 3.894, "c": 19.852}, "sites": [["Sr", "2a", 0, 0, 0], ["Sr", "4e", 0, 0, 0.1806], ["Cr", "4e", 0, 0, 0.3985], ["O", "4e", 0, 0, 0.3044], ["O", "8g", 0, 0.5, 0.0855]], "relaxed_in": "r²SCAN+U (U = 1 eV on Cr)", "starting_structure": "a calculated one from the Open Quantum Materials Database"}, "values": {"conductivity_W_per_m_K": 5.3, "conductivity_by_axis_W_per_m_K": {"a": 6.2, "b": 6.2, "c": 3.6}, "isotopically_pure_conductivity_W_per_m_K": 5.3, "conductivity_in_100_nm_grains_W_per_m_K": 4.0, "conductivity_by_axis_within_one_100_nm_grain_W_per_m_K": {"a": 4.8, "b": 4.8, "c": 2.3}, "frequency_below_which_heat_is_carried_in_100_nm_grains_cm-1": {"50%": 102, "90%": 374}, "percent_of_heat_by_the_lowest_three_branches_in_100_nm_grains": 48, "lattice_thermal_diffusivity_mm2_per_s": 2.1, "isochoric_heat_capacity_MJ_per_m3_K": 2.49, "heat_carriers": {"median_free_path_nm": 19, "median_speed_km_per_s": 3.2, "median_lifetime_ps": 5.9, "percent_of_heat_capacity_that_carries_half_the_heat": 1.2}, "frequency_below_which_heat_is_carried_cm-1": {"50%": 78, "90%": 348}, "percent_of_heat_by_frequency_cm-1": {"0 to 50": 25, "50 to 100": 36, "100 to 150": 10, "150 to 200": 5, "200 to 250": 4, "250 to 300": 6, "300 to 350": 4, "350 to 400": 4, "400 to 450": 1, "over 450": 5}, "percent_of_heat_by_branch": {"1": 23, "2": 18, "3": 18, "4": 4, "5": 4, "6": 1, "7 to 33": 33}, "modes_that_carry_the_most_heat": [{"branch": 3, "at": "q = (1/11, 0, 1/3)", "equivalent_wavevectors": 8, "frequency_cm-1": 59, "speed_km_per_s": 5.9, "lifetime_ps": 15, "percent_of_heat": 5.0}, {"branch": 3, "at": "q = (1/11, 0, 0)", "equivalent_wavevectors": 4, "frequency_cm-1": 51, "speed_km_per_s": 6.1, "lifetime_ps": 16, "percent_of_heat": 3.7}, {"branch": 3, "at": "q = (0, 0, 1/3)", "equivalent_wavevectors": 2, "frequency_cm-1": 35, "speed_km_per_s": 6.2, "lifetime_ps": 40, "percent_of_heat": 3.0}, {"branch": 1, "at": "q = (1/11, 0, 0)", "equivalent_wavevectors": 4, "frequency_cm-1": 26, "speed_km_per_s": 3.3, "lifetime_ps": 39, "percent_of_heat": 2.7}, {"branch": 1, "at": "q = (1/11, 0, 1/3)", "equivalent_wavevectors": 8, "frequency_cm-1": 36, "speed_km_per_s": 3.7, "lifetime_ps": 21, "percent_of_heat": 2.7}, {"branch": 2, "at": "q = (1/11, 0, 1/3)", "equivalent_wavevectors": 8, "frequency_cm-1": 38, "speed_km_per_s": 3.9, "lifetime_ps": 16, "percent_of_heat": 2.5}, {"branch": 1, "at": "q = (1/11, 1/11, 1/3)", "equivalent_wavevectors": 8, "frequency_cm-1": 45, "speed_km_per_s": 3.4, "lifetime_ps": 24, "percent_of_heat": 2.5}, {"branch": 2, "at": "q = (1/11, 0, 0)", "equivalent_wavevectors": 4, "frequency_cm-1": 33, "speed_km_per_s": 4.1, "lifetime_ps": 19, "percent_of_heat": 2.0}], "heat_capacity_weighted_anharmonic_linewidth_percent_of_frequency": 2.2, "cubic_forces_at_classical_thermal_displacements_percent_of_harmonic": 16, "four_phonon_percent_of_heat_carrying_phonons_scattering": 11, "tunnelling_percent_of_conductivity": 6}, "ground_state": {"method": "r²SCAN+U", "program": "dft", "energy_above_hull_meV_per_atom": 40, "magnetic_order": "antiferromagnetic", "kind_of_order_is_decided_in_this_method": false}, "notes_on_the_results": {"notes": ["In r²SCAN+U the crystal has no gap, or one of under 0.1 eV. Heat that electrons carry, which is most of a good metal's, is left out, and so is their scattering of phonons. In our test, InAs, InSb and black phosphorus, whose calculated gaps are under 0.1 eV, came within 13% of their measured conductivities. Cu, TiC and θ-TaN came within 15% of the lattice's part in published calculations that have that scattering, but W was 4 times as high. Al was about 2 to 3.5 times as high as published even without it. TiN, HfN, TaC and NbC, which were checked for their high values, were 4 to 9 times as high as published lattice parts.", "The conductivity would be 15% higher without four-phonon scattering, and 1% lower in the relaxation-time approximation.", "Our own correction for the longest sound waves, which phono3py's mesh samples poorly, gives 11% of the conductivity.", "The grains' walls are taken to scatter every phonon. The conductivity in grains includes 0.32 W/(m K) of tunnelling, which was calculated again with the walls' scattering added to the modes' widths. The values by axis within one grain include tunnelling.", "Tunnelling isn't calculated again for the mean values without four-phonon scattering and with one isotope of each element, but is held at 0.32 W/(m K).", "By the fitted force constants, the lowest optical mode at Γ is 88 cm⁻¹, moving the atoms mostly perpendicular to c, with 70% of its kinetic energy on Sr (70% on Sr2), 20% on Cr and 10% on O; and the lowest mode of the waves that double the cell, at the zone-boundary point q = (0, 0, 1), is 51 cm⁻¹, moving the atoms mostly perpendicular to c, with 58% of its kinetic energy on Sr (31% on Sr1 and 27% on Sr2), 25% on Cr and 17% on O (16% on O2). A mode can be low because its atoms are heavy, so these shares needn't show which atom is held most loosely.", "A separate calculation of its harmonic spectrum, by frozen waves, found no imaginary mode at its own wavevectors.", "The remaining notes are on the crystal's structure and ground state.", "Another structure of this formula, one from our own calculations in space group R-3c, lies 37 meV per atom below the crystal.", "The magnetic order is undecided, since the lowest states are too close to rank with confidence.", "The crystal comes out as a metal with its U, which suits insulators: a U favours moments, and an order of charges or orbitals that would open a gap can be missed."]}, "run_times": {"this_property": ["Drawing of randomly displaced supercells: 2 s on 4 vCPUs (AMD EPYC).", "r²SCAN+U single point, 46 runs (spin-polarised): from 99 s (66 atoms, 30 k-points) to 6.6 min (110 atoms, 32 k-points) on 16 vCPUs (AMD EPYC), summing to 2.7 h.", "phono3py and FourPhonon, phonon Boltzmann transport with three-phonon scattering and randomly sampled four-phonon processes, after a fit of force constants to given forces (11 atoms, 726 three-phonon q-points): 3.0 min on 16 vCPUs (AMD EPYC).", "Together these used 44 vCPU-hours."]}}